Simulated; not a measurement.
{"material": "amorphous C₈₅Si₁₅ at 2.015 g/cm³", "family": "covalent amorphous films", "design": {"base": "C", "second": "Si", "second_percent": 15, "third": null, "third_percent": 0, "fourth": null, "fourth_percent": 0, "packing": 66}, "nominal_atomic_percent": {"C": 85.0, "Si": 15.0}, "method": "One cell of this glass, which learned potentials quenched from the melt and DFT then relaxed. One cell's values scatter about the glass's. Springs hindered gas molecules from forming while it was hot, and where there is Si they also hinder any O from bonding to C or H. The density is an input. So fast a quench leaves far more dangling bonds than a real film has, and the composition may really crystallise or unmix. VASP then calculated the cells in r²SCAN+rVV10 at one k-point, without spin. A cell counts as relaxed if no force is over 0.15 eV/Å. A learned potential proposes how the ions follow a strain or a field, and directions in which it slides are pinned. That can leave one cell's modulus a fifth too high. The moduli are Voigt's averages, an upper bound. Neighbours are counted within 0.4 Å of the sum of their covalent radii but not across four-membered rings, and their means are over the atoms other than hydrogen. The mean bond length averages each kind of bond's median, and leaves out bonds to hydrogen. The formation energy is from the elements' crystals and molecules, whose runs had their own cutoff and k-meshes, with no correction. The electrons' responses are plain r²SCAN's. The spectrum is of independent electrons on a finer mesh, with the empty bands raised by HSE06's shift. The index is at 633 nm, from ε∞ in a finite field, with that spectrum's dispersion. A defect's absorption can pull a cell's index below √ε∞.", "check_against_measurements": {"summary": "Against measurements on deposited films, at their measured densities, this method's mean error, and its root-mean-square error in a change, were: Young's modulus 15% high and 31% (9 cases, and 4 with no value); index 31% high and 76% (10 cases, and 7 with no value); dielectric constant κ 4% low and 23% (13 cases, and 1 with no value). Over amorphous materials of all sorts, they were 1% high and 2% for 50 bond lengths, and 1% high and 13% for 53 coordination numbers. The index did no better than predicting no change. No formation energy or thermal conductivity was compared.", "properties": {"Young's modulus": {"bar": "missed, with an error in a change of 31%, against a bar of 22% and 143% for predicting no change", "least_change_taken_as_resolved": "37%"}, "dielectric constant κ": {"bar": "missed, with an error in a change of 23%, against a bar of 15% and 40% for predicting no change", "least_change_taken_as_resolved": "27%"}, "mean bond length": {"bar": "missed, with an error in a change of 2.7% among films, against a bar of 2% and 22% for predicting no change", "least_change_taken_as_resolved": "4%"}, "mean coordination number": {"bar": "missed, with an error in a change of 13% (15% among films), against a bar of 10% and 69% for predicting no change", "least_change_taken_as_resolved": "17%"}}, "failed": {"refractive index": "an error in a change of 76%, against a bar of 3.5% and 18% for predicting no change"}}, "atoms_in_the_cell": {"C": 85, "Si": 15}, "density_g_per_cm3": 2.015, "youngs_modulus_gpa": 154.875, "mean_coordination": 3.04, "mean_bond_length_angstrom": 1.59, "formation_energy_ev_per_atom": 0.51, "pressure_gpa": -2.473, "bulk_modulus_gpa": 109.574, "shear_modulus_gpa": 61.243, "failures": [], "structure_from_the_learned_potential": {"cubic_cell_side_angstrom": 10.593, "positions_angstrom": {"C": [[8.733, 2.863, 4.703], [9.873, 3.874, 2.784], [9.656, 5.718, 7.216], [6.954, 9.205, 3.86], [7.739, 10.171, 4.551], [10.239, 9.992, 9.414], [4.879, 10.519, 4.379], [7.569, 6.838, 1.11], [2.296, 3.476, 1.367], [4.99, 5.928, 9.055], [5.545, 9.455, 3.672], [5.686, 0.853, 4.975], [10.344, 0.439, 10.35], [3.103, 0.528, 7.615], [10.298, 5.999, 8.501], [2.4, 7.354, 10.066], [10.225, 1.374, 1.781], [5.332, 2.069, 5.658], [10.296, 5.79, 5.909], [2.355, 1.521, 8.188], [1.566, 8.936, 0.956], [6.981, 6.58, 10.437], [3.423, 0.17, 4.407], [9.785, 5.19, 3.414], [1.183, 5.317, 8.851], [3.436, 9.076, 2.531], [8.851, 6.325, 1.39], [0.904, 9.922, 1.712], [4.809, 8.733, 2.713], [2.674, 3.573, 3.932], [1.319, 8.329, 10.273], [7.879, 6.244, 9.401], [9.791, 8.114, 4.481], [8.748, 4.137, 5.26], [7.41, 8.546, 7.176], [9.739, 5.084, 4.885], [5.944, 5.403, 8.13], [5.561, 4.444, 7.151], [6.842, 7.549, 2.098], [10.149, 3.703, 1.39], [5.55, 6.605, 10.224], [0.022, 0.224, 1.126], [0.342, 8.786, 9.337], [9.998, 2.411, 0.85], [4.783, 7.283, 0.653], [3.417, 7.616, 0.49], [2.051, 3.548, 0.027], [7.637, 2.067, 5.142], [6.18, 8.466, 7.089], [8.274, 5.424, 7.215], [9.282, 6.322, 2.789], [7.113, 0.778, 4.844], [8.93, 7.562, 3.531], [10.592, 4.764, 0.484], [6.552, 2.749, 5.742], [3.686, 8.512, 6.415], [5.469, 7.843, 1.82], [9.66, 2.723, 3.609], [9.645, 5.833, 0.333], [7.338, 5.734, 8.221], [3.189, 4.526, 7.785], [2.811, 8.499, 1.426], [4.245, 3.87, 6.979], [0.617, 0.668, 3.808], [2.72, 10.016, 3.348], [5.775, 4.17, 2.674], [1.795, 4.297, 7.825], [6.305, 1.558, 10.51], [2.423, 6.237, 9.206], [6.435, 2.522, 0.848], [4.15, 2.682, 6.112], [6.611, 3.965, 6.35], [6.298, 3.371, 1.76], [1.387, 10.334, 3.008], [7.571, 8.094, 3.197], [8.774, 8.922, 7.168], [5.145, 4.877, 3.499], [7.849, 4.572, 6.222], [4.84, 8.881, 7.14], [3.594, 5.613, 8.733], [1.028, 4.51, 10.185], [9.296, 6.102, 9.6], [9.98, 1.792, 10.124], [10.308, 1.524, 3.15], [2.441, 3.525, 2.604]], "Si": [[6.884, 1.012, 8.862], [3.726, 5.039, 4.543], [4.726, 10.468, 8.223], [4.623, 0.745, 10.434], [2.631, 10.085, 6.152], [0.564, 0.532, 5.678], [2.774, 2.063, 4.993], [9.403, 2.268, 8.404], [3.025, 2.296, 9.696], [9.282, 9.605, 5.4], [1.018, 2.541, 7.388], [0.624, 7.358, 5.543], [10.416, 7.894, 7.773], [8.925, 10.493, 8.252], [2.994, 7.201, 5.326]]}}, "structure_relaxed_by_dft": {"cubic_cell_side_angstrom": 10.593, "positions_angstrom": {"C": [[8.724, 2.861, 4.654], [9.887, 3.882, 2.753], [9.685, 5.659, 7.222], [6.927, 9.183, 3.889], [7.723, 10.155, 4.555], [10.284, 10.05, 9.358], [4.85, 10.51, 4.421], [7.577, 6.841, 1.119], [2.304, 3.512, 1.359], [5.025, 5.949, 9.062], [5.514, 9.428, 3.72], [5.675, 0.864, 4.958], [10.418, 0.504, 10.284], [3.122, 0.47, 7.674], [10.341, 6.026, 8.48], [2.41, 7.388, 10.052], [10.269, 1.429, 1.727], [5.353, 2.096, 5.649], [10.296, 5.774, 5.923], [2.422, 1.531, 8.177], [1.588, 8.954, 0.948], [7.001, 6.591, 10.444], [3.373, 0.138, 4.498], [9.798, 5.192, 3.409], [1.228, 5.353, 8.806], [3.4, 9.041, 2.598], [8.869, 6.324, 1.38], [0.937, 9.966, 1.68], [4.781, 8.697, 2.766], [2.634, 3.581, 3.929], [1.356, 8.369, 10.239], [7.913, 6.26, 9.404], [9.766, 8.051, 4.521], [8.765, 4.131, 5.23], [7.385, 8.53, 7.18], [9.751, 5.078, 4.869], [5.982, 5.42, 8.139], [5.601, 4.458, 7.151], [6.836, 7.536, 2.119], [10.214, 3.744, 1.362], [5.564, 6.621, 10.235], [0.098, 0.293, 1.069], [0.364, 8.832, 9.305], [10.042, 2.47, 0.79], [4.778, 7.273, 0.676], [3.403, 7.594, 0.526], [2.091, 3.531, 0.0], [7.645, 2.071, 5.101], [6.155, 8.44, 7.098], [8.303, 5.415, 7.218], [9.299, 6.329, 2.778], [7.104, 0.771, 4.821], [8.927, 7.548, 3.531], [0.092, 4.826, 0.468], [6.571, 2.763, 5.728], [3.655, 8.463, 6.456], [5.449, 7.82, 1.859], [9.656, 2.719, 3.562], [9.691, 5.863, 0.323], [7.366, 5.745, 8.224], [3.248, 4.559, 7.773], [2.788, 8.462, 1.468], [4.307, 3.885, 6.988], [0.561, 0.638, 3.808], [2.691, 9.992, 3.393], [5.691, 4.217, 2.651], [1.86, 4.355, 7.763], [6.099, 1.575, 10.485], [2.449, 6.267, 9.176], [6.243, 2.54, 0.807], [4.195, 2.719, 6.116], [6.645, 3.98, 6.333], [6.138, 3.412, 1.712], [1.363, 10.33, 3.014], [7.558, 8.077, 3.215], [8.743, 8.96, 7.211], [5.148, 4.93, 3.54], [7.885, 4.578, 6.206], [4.809, 8.815, 7.199], [3.63, 5.643, 8.726], [1.113, 4.551, 10.155], [9.333, 6.13, 9.587], [10.062, 1.864, 10.051], [10.297, 1.525, 3.113], [2.438, 3.509, 2.602]], "Si": [[6.686, 0.981, 8.849], [3.634, 5.149, 4.404], [4.67, 10.326, 8.372], [4.521, 0.47, 0.103], [2.638, 10.044, 6.186], [0.486, 0.371, 5.678], [2.738, 2.143, 5.092], [9.606, 2.255, 8.245], [2.906, 2.069, 9.849], [9.231, 9.548, 5.428], [1.217, 2.588, 7.178], [0.604, 7.358, 5.578], [10.391, 7.947, 7.78], [8.853, 10.551, 8.28], [2.94, 7.108, 5.453]]}}, "run_times": ["melt and quenches on learned NEPs in LAMMPS, and an anneal on PET-MAD-S 1.6, 6 runs (100 atoms): 3,713 to 5,406 s each on 4 vCPUs (AMD EPYC).", "r²SCAN+rVV10 relaxation in VASP, 5 runs (100 atoms): 421 to 1,536 s each on 16 vCPUs (AMD EPYC, Intel Xeon).", "a step, with no result, 3 runs: 61 to 72 s each on 16 vCPUs (AMD EPYC).", "r²SCAN+rVV10 elastic constants in VASP, 5 runs (100 atoms): 486 to 1,492 s each on 16 vCPUs (AMD EPYC, Intel Xeon).", "HSE06 levels in VASP, 3 runs (100 atoms): 71 to 106 s each on 16 vCPUs (AMD EPYC, Intel Xeon).", "r²SCAN optical spectrum in VASP, 3 runs (100 atoms): 410 to 621 s each on 16 vCPUs (AMD EPYC)."]}